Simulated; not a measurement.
{"series": "Loss of Ph from InPhZ2 as a radical, in the gas", "what_changes": "the ligand Z, which stays", "about": "These values are gathered from the members' own records, and the series may have further members that aren't given here. A pair of members is compared in the methods that have both. The methods disagree on it if two put it in opposite orders, each by more than any stated margin, and it's otherwise too close to tell if one is within that margin. Signs are counted likewise. A percentage is null where the mean size is within the margin. Agreement between methods doesn't show that they're right.", "quantities": [{"quantity": "the reaction's enthalpy at 298 K, in kJ/mol", "methods_and_checks": ["Single points, in Gaussian bases, on PBE0-D3(BJ) structures, with shared vibrational and spin–orbit terms. CCSD(T) is in a triple-zeta basis, with MP2's correction to quadruple zeta. A member may never have been made. The check that follows covers only the members that are marked as within it. On 36 measured main-group bond enthalpies (nearly all to H, halogens or alkyls, and none of them to Ga or In), ωB97M-V is off by a mean of 10 kJ/mol (3.1%), and passes the marks that were set beforehand."], "members": [{"member": "InH2Ph (Z = H)", "ωB97M-V": 316.4, "PBE0-D3(BJ)": 300.8, "r²SCAN-D4": 283.0, "ωB97M(2)": 320.9, "CCSD(T)": 316.2}, {"member": "InMe2Ph (Z = Me)", "ωB97M-V": 315.0, "PBE0-D3(BJ)": 298.0, "r²SCAN-D4": 279.0, "ωB97M(2)": 318.9, "CCSD(T)": 314.6}, {"member": "InPh3 (Z = Ph)", "ωB97M-V": 319.5, "PBE0-D3(BJ)": 302.0, "r²SCAN-D4": 280.9, "ωB97M(2)": 322.7, "CCSD(T)": 318.4}, {"member": "InPhCl2 (Z = Cl)", "ωB97M-V": 305.6, "PBE0-D3(BJ)": 288.9, "r²SCAN-D4": 271.7, "ωB97M(2)": 310.6, "CCSD(T)": 305.7}], "agreement": {"margin": 4.0, "all methods": {"on_each_member's_sign": {"agree": 4, "disagree": 0}, "on_each_pair's_order": {"agree": 3, "disagree": 0, "too_close_to_tell": 3}}, "PBE0-D3(BJ) against ωB97M-V": {"on_each_member's_sign": {"agree": 4, "disagree": 0}, "on_each_pair's_order": {"agree": 3, "disagree": 0, "too_close_to_tell": 3}, "mean_difference": -16.7, "mean_absolute_difference_as_percent_of_the_mean_size": 5.3, "mean_absolute_difference_in_changes_between_members_as_percent_of_their_mean_size": 13.9}, "r²SCAN-D4 against ωB97M-V": {"on_each_member's_sign": {"agree": 4, "disagree": 0}, "on_each_pair's_order": {"agree": 3, "disagree": 0, "too_close_to_tell": 3}, "mean_difference": -35.5, "mean_absolute_difference_as_percent_of_the_mean_size": 11.3, "mean_absolute_difference_in_changes_between_members_as_percent_of_their_mean_size": 41.1}, "ωB97M(2) against ωB97M-V": {"on_each_member's_sign": {"agree": 4, "disagree": 0}, "on_each_pair's_order": {"agree": 3, "disagree": 0, "too_close_to_tell": 3}, "mean_difference": 4.15, "mean_absolute_difference_as_percent_of_the_mean_size": 1.3, "mean_absolute_difference_in_changes_between_members_as_percent_of_their_mean_size": 13.9}, "CCSD(T) against ωB97M-V": {"on_each_member's_sign": {"agree": 4, "disagree": 0}, "on_each_pair's_order": {"agree": 3, "disagree": 0, "too_close_to_tell": 3}, "mean_difference": -0.4, "mean_absolute_difference_as_percent_of_the_mean_size": 0.1, "mean_absolute_difference_in_changes_between_members_as_percent_of_their_mean_size": 8.8}}}, {"quantity": "the length of the bond that breaks, in Å", "methods_and_checks": ["Relaxed in PBE0-D3(BJ), in the DFT code. On 33 measured gas-phase bond lengths, PBE0-D3(BJ) is off by a mean of 0.009 Å (0.5%), and passes the marks that were set beforehand."], "members": [{"member": "InH2Ph (Z = H)", "PBE0-D3(BJ)": 2.14}, {"member": "InMe2Ph (Z = Me)", "PBE0-D3(BJ)": 2.155}, {"member": "InPh3 (Z = Ph)", "PBE0-D3(BJ)": 2.144}, {"member": "InPhCl2 (Z = Cl)", "PBE0-D3(BJ)": 2.11}]}]}